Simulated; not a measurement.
{"film": "Mo5Si3", "face": "Mo₅Si₃(110)", "precursor": "MoCl5", "co_reactants": ["Si2H6"], "about": "A calculated cycle of thermal atomic layer deposition (ALD), in growth on one face of the film itself, so it says nothing of nucleation on another material. Its values are calculated, and use a measurement only where they say so. The precursor and the process may never have been tried, and volatility wasn't calculated. * marks an adsorbed species, (g) a gas and (s) a solid. Formulas show which atoms are joined, and no multiple bonds.", "caveat": "In rev-vdW-DF2's tests of this slab with Cl, CO and an adatom, a finer k-mesh than the energies' moved an energy of adsorption by up to 0.01 eV (0.7%), a wider cell (where the site was the same) by 0.010 eV (0.5%), and more held layers by 0.11 eV (5.8%), where the percentages are of those energies' mean size.", "series": ["Thermal ALD on Mo₅Si₃(110) with Si2H6, in which the metal's precursor changes", "Thermal ALD on Mo₅Si₃(110) from MoCl5, in which the co-reactant changes", "Thermal ALD from MoCl5 and Si2H6, in which the film or its face changes"], "conditions": "MoCl5 at 10 Pa for 2 s, then Si2H6 at 100 Pa for 10 s, each followed by 5 s in vacuum.", "method": {"slab": "The slab was cut from the crystal at rev-vdW-DF2's lattice (a = 9.661, c = 4.905 Å), and is 6.8 Å thick, with its lowest 39% of atoms held and Si outermost. In rev-vdW-DF2 it had the lowest surface energy of 18 endings of 3 low-index faces that aren't polar, each in its smallest cell, at chemical potentials midway between those of the film's equilibria with its two neighbouring solids.", "dft": "Plane-wave PAW DFT in our DFT code. Each adsorbed fragment and each step was calculated alone on a slab about 11 to 14 Å wide. Learned potentials proposed poses and paths, and rev-vdW-DF2 gave the structures and the adsorbates' harmonic vibrations. r²SCAN+rVV10, optB88-vdW and RPBE are single points on those. optB88-vdW is close kin to rev-vdW-DF2, so their agreement shows little. RPBE has no dispersion, and can leave a molecule unbound on those structures, which acts as a false barrier to its landing, so its kinetics means little for bulky precursors.", "network": "The steps were listed by rule: the loss of each ligand, the scissions of small fragments, chosen transfers of H and of ligands, and the ways to volatile products. A step outside that list may be faster. A metal complex or silane that any of our cycles doses is taken only in the pose in which it lands, even where a step makes it on the face. Some have a form that is lower by 0.2 to about 2 eV, so such a step can be far too slow.", "rates": "Harmonic transition-state theory, on the adsorbates' own modes less a saddle's lowest, with those under 50 cm⁻¹ raised to that, and ideal gases with their full entropy. There's no tunnelling, and equivalent paths count once. Diffusion and a molecule's landing in its adsorbed state are assumed to have no barrier. An atom joins or leaves a solid, with no barrier, as a bare adatom. On a flat face a lone one usually lies well above the solid, so the last ligand may leave more easily at a real step or island. A metal atom can also do so with one of the face's O, as at a kink, and in a further run with one halogen. Either can give etching, which may or may not be real. Where DFT's layers of a compound film's own elements, or of Al or Zn, gather into islands, atoms also pass straight between those and the solids, which can speed etching as well as growth, though a step's values are a lone adatom's. Other atoms first have to leave theirs.", "simulation": "Our own mean-field rate equations, with 15 sites a nm² and nothing fitted to measurements, ran from the clean face for up to 100 cycles. Residues can go on building up for thousands, so even a growth that isn't marked as still changing may later fall, or stop. By-products never return, one with a metal, Si or B but no C or H leaves no faster than its vapour pressure in that functional allows (where it isn't also a reactant, and the calculated solids and 100 Pa of O2 can make it up; RPBE's is often many powers of ten above the others', and can give false etching), and the face keeps its structure. In a cycle, residues stay on top and block the face, and a solid that their chemical potentials favour is only noted. The precursor was also run by itself, on the steps that all its cycles on this face share, and once more with its metal's carbides, nitrides, oxides and phosphides free to grow and one atomic layer of the film within reach. Any carbon of its own can also become graphite, with no barrier, in a third such run, and in no other. In those three its own O, and its N except on a nitride, are crowded as its other fragments are. No other solid has a surface of its own, so the model can miss the growth of an oxide that ends a real window. The cycles ended sooner only where they repeated exactly, or were very slow to integrate. Any others are marked as still changing if their deposit varied by over 5% plus 0.005 atoms a nm² in the last 30, unless they swing. A swing's mean can depend on the time steps. The metal and each calculated compound of the film's two elements can grow, with no barrier to nucleation or to mixing, though a bare metal atom reaches a compound only through its pure solid, and one atomic layer of the earlier film can react in each cycle, or in the whole of a reactant's run by itself. Many windows rest on that depth. Si or B that nothing takes up stays adsorbed, so its dose limits itself by assumption. Bare foreign adatoms that are under 1e-20 a site name no solid, unless the face also holds islands of them, or bare carbon chains.", "crowding": "A fragment's binding weakens as in DFT's layers of it, or of one with the same two or more atoms other than H, and steeply beyond the densest, which a small cell can make too sharp for a large ligand. Any other, and NH3, is raised by the layer's spreading pressure times its van der Waals footprint, and if it's volatile by at most its binding. Any attraction in DFT's layers is left out, unless single atoms gather into islands. A gas with a calculated vapour pressure counts as volatile above 1e-4 Pa, a sharp switch that can itself start or stop the growth. Only this cycle's own layers lend their curves, so another cycle on this face may crowd the same fragment differently. A molecule that may lie on top of the layer takes almost no room, so one that evaporates slowly can pile up past a layer. A metal complex's saddle is raised as its reactants are, and any other by the mean of its two sides. There are no hydrogen bonds between unlike species, so NH3 and H2O are hindered too much. In 5678 of our rev-vdW-DF2 calculations of a fragment or a saddle in a layer of another, made after this rule was chosen, the mean rise was 0.52 eV, and 0.80 eV by this rule, whose mean error was 0.50 eV (77% of the rises' mean size). 40% of those layers were of O, CO, Cl or F, and 75% on pure metals. A full layer can jam, since a step's products need their whole size in it, which can give a false lack of growth. Growth can be very sensitive to those sizes: making one residue 7% smaller cut one cycle's a hundredfold, and giving fragments that differ only in H their own sizes, in place of one, moved some onsets by over 200 K, in several functionals alike. The model also assumes that H crowds only H, that bare metal atoms crowd only each other, that a co-reactant's own O, N, halogen, Si, B, Al or Zn species crowd only each other (but for O beside a halide or oxide precursor), and that all the rest crowd each other. In DFT's layers those groups do crowd each other. The assumption stands in for a real layer's defects and for reactions on top of it, so the groups' amounts can add up to more than a real face holds. One further run has a single group."}, "checks_against_measurements": ["This model missed our pass mark against published processes (70% of each outcome right, and temperatures within 50 K, better than guessing their median and 75% in order). So did an earlier version, whose cases guided its changes. It ran at its own doses, on flat faces, and is fitted to no case, but wasn't built blind to any. Growth counted, self-limited or not, at any temperature that the paper tried, unless one foreign solid stayed favoured. The figures are rev-vdW-DF2's. Its new cases are too few for a pass. Of 6 processes that grew the metal, it grew it in 3, but all of those are just old cases with one more dose. In 6 that grew an oxide or a nitride, it grew no metal, but nothing else either. For 7 precursors, its temperatures of decomposition were a mean 219 K from the published ones (42% of the absolute temperature; +162 K with its sign), or 120 K (23%; +40 K) if their carbon can become graphite, against 85 K for guessing their median. Many of the published ones are only upper bounds, and one is disputed. On the old cases, which are no test of the changes, it grew the metal in 19 of the 24 that did (RPBE in 4, and rev-vdW-DF2 in 2 if every adsorbate crowds every other), and wrongly in 3 of the 11 that didn't. It was off by 78 K (16%; +58 K) in 18 lowest reported temperatures of growth, against 47 K for guessing, and by 267 K (50%; +255 K) in 8 of decomposition, or 126 K (24%; +37 K) with graphite, against 86 K. Temperatures outside 50 to 650 °C count as those ends, and without graphite 9 of the 15 precursors didn't decompose below 650 °C. Most of the processes that grew the metal burn the ligands of Ru, Rh or Ir, and none confirms the model's growth from a chloride, or of a silicide or an aluminide.", "The model also missed our pass mark on published processes for Co, Cu, Ni, Pt, W and four nitrides, with no silicide or aluminide among them. They were listed beforehand, but the model was then changed after runs on closely related cycles, and a few weren't calculated. In rev-vdW-DF2 it grew the metal in 13 of 15 that did (7 if every adsorbate crowds every other, and 4 in RPBE), though two of those were only a Cu precursor's own decomposition. The count stayed at 13 until more of nitrogen's steps were added, which made it 14, but that came after these results had been seen, so the gain is no test. It grew the metal in just 2 of 12 more that had been set aside as poorer tests. It grew a conducting nitride in 2 of 10 that did, and only from 450 °C. Of 28 that gave an oxide, another nitride or nothing, it wrongly grew the conductor in 11 (4 with that crowding), and nothing in 14. With O₂ or O₃ as the only co-reactant, all 12 processes of Co, Cu, Ni and W really gave oxides, but it gave the metal in 7. It was off by a mean 122 K (23% of the absolute temperature; +89 K with its sign) in 11 lowest reported temperatures of growth, most of all on the nitrides, against 79 K for guessing their median. In 11 temperatures of decomposition, many only bounds and none on Cu or Ni, it was off by 264 K (51%; +264 K), or 135 K (26%; +84 K) with graphite, against 66 K. Those figures count as 650 °C the 2 that didn't grow below that, and the 7 that didn't decompose (1 with graphite).", "Against the tabulated enthalpies of 26 whole reactions of 12 precursors (halides, carbonyls and RuO₄), for each molecule of precursor, the mean absolute error was 1.57 eV (47% of the mean size) in rev-vdW-DF2, 1.59 (47%) in r²SCAN+rVV10, 1.94 (57%) in optB88-vdW and 1.76 (52%) in RPBE. Every one was too far uphill in every method, so the methods' spread doesn't show this error. VASP repeated three of them in all but RPBE, and was a further 0.05 to 0.36 eV uphill (2% to 13% of the error). In rev-vdW-DF2, 93 differences between them of over 0.3 eV (5.1 on average) were 15% off, and 95% had the right sign. So rev-vdW-DF2 missed our pass mark (0.5 eV and 15%). For 3 that burn two precursors' ligands, the mean absolute error was 5.53 eV (8.9% of the mean size) in rev-vdW-DF2, 4.46 (7.1%) in r²SCAN+rVV10, 5.67 (9.1%) in optB88-vdW and 4.88 (7.8%) in RPBE. So rev-vdW-DF2 missed our pass mark (the same).", "Against 15 barriers of small molecules on Ru, Rh, Ir and NiAl, derived from measurements (three are those of functionals that match molecular beams, one of them RPBE), the mean absolute error was 0.41 eV (46% of the mean size) in rev-vdW-DF2, 0.50 (55%) in r²SCAN+rVV10, 0.35 (39%) in optB88-vdW and 0.16 (18%) in RPBE. On average rev-vdW-DF2 put the 7 from the gas 0.56 eV (77%) too low, the 5 splittings on the surface 0.29 eV (31%) too low and the 3 recombinations 0.28 eV (22%) too high. In rev-vdW-DF2, 29 differences between them of over 0.2 eV (0.87 on average) were 58% off, and 86% had the right sign. So rev-vdW-DF2 missed our pass mark (0.2 eV and 25%, with differences under 50% off and 85% right in sign). RPBE met it. Trends between faces are barely tested. No measured case had a halogen, a precursor or a large ligand, or was on Mo or a silicide.", "Against 9 binding energies of H, O and small molecules on Ru, Rh and Ir, derived from measurements, the mean absolute error was 0.33 eV (29% of the mean size) in rev-vdW-DF2, 0.49 (43%) in r²SCAN+rVV10, 0.33 (29%) in optB88-vdW and 0.29 (25%) in RPBE. In rev-vdW-DF2, all of them were too strong. RPBE's error is mostly that of NH₃ and two alkanes, which it binds too weakly or not at all. In rev-vdW-DF2, 7 differences between them of over 0.2 eV (0.61 on average) were 25% off, and 100% had the right sign. So rev-vdW-DF2 missed our pass mark (0.2 eV and 25%, with differences under 50% off and 85% right in sign). Trends between faces are barely tested. No measured case had a halogen, a precursor or a large ligand, or was on Mo or a compound."], "this_network": {"fragments": 28, "steps": {"with a saddle": 31, "with an estimated top": 5, "dropped, since a fragment of theirs falls apart by itself": 2}, "layers": 7}, "how_steps_are_given": "Each functional's list is the reaction energy and the barrier (electronic, in eV), and log10 of the rate constant per second at 200, 300 and 400 °C. All are for the bare face, and count from reactants that lie apart, so crowding changes them. A rate is the constant times each reactant's coverage, and a landing's is for one site at its dose's pressure. The bonds and the prefactor are rev-vdW-DF2's, and the prefactor goes with the electronic barrier at 300 °C. The lists of fastest steps rank only scissions, chosen transfers and desorption, and not additions or most other reverse steps, which may be faster.", "cycle": {"simulation": "rev-vdW-DF2's at 575 °C", "outcome": "self-limited growth, off the film's composition; a dose converts or removes nearly all of the main solid within reach, so the amounts may depend on that assumed depth", "its last cycle's balance for each Mo atom, to two figures, without traces but with side reactions, which an endless supply of gas can make huge": "64000 MoCl5(g) + 45 Si2H6(g) → MoSi2(s) + 64000 MoCl4(g) + 0.14 MoCl3(g) + 16 SiCl4(g) + 72 SiCl2(g) + 32000 Cl2(g) + 140 H2(g) + 0.077 SiH4(g) + 0.16 HCl(g) + 26 Cl(g)", "doubt": "For its gases to leave at 575 °C, the model's crowding has to weaken their binding: Cl2's by at least 2.1 eV and Cl's by at least 1.3 eV. On a real face they may stay, or react in another way.", "route": "One closed route along that cycle's net flows, for one unit of MoSi2. Others run beside it, so its net reaction needn't be the balance.", "net": {"reaction": "MoCl5(g) + 9/4 Si2H6(g) → MoSi2(s) + 5/2 SiCl2(g) + 27/4 H2(g)", "electronic energy, and free energy at 200, 300 and 400 °C with each gas at 1 bar, in eV": {"rev-vdW-DF2": [-1.89, -5.48, -6.15, -6.83], "r²SCAN+rVV10": [-1.13, -4.73, -5.4, -6.07], "optB88-vdW": [-1.27, -4.87, -5.54, -6.22], "RPBE": [-1.39, -4.98, -5.65, -6.33]}, "agreement": "The functionals agree on the sign at 300 °C, where they differ by up to 0.75 eV, or 13% of its mean size.", "by_other_methods": {"about": "Enthalpy at 298 K, partly from measurement. The gases and the solid's free atoms are in each method, in Gaussians, with rev-vdW-DF2's vibrations. The atoms condense by their elements' measured enthalpies of sublimation (CRC Handbook, 2000), and a compound forms from its elements in rev-vdW-DF2. It has no spin–orbit coupling, whose lowering of a heavy atom would put deposition further downhill. No rate or simulation uses it. Against the tabulated enthalpies of 12 reductions of gaseous halides and oxides by H₂, the mean absolute error was 0.46 eV (20% of the mean size) in ωB97M-V, 0.55 (23%) in ωB97M(2) and 0.35 (15%) in CCSD(T). So ωB97M-V missed our pass mark (0.5 eV and 15%). On the 26 reactions by which the slabs' methods were checked, the mean absolute error was 0.72 eV (21% of the mean size) in ωB97M-V, 0.85 (25%) in ωB97M(2) and 0.32 (9.4%) in CCSD(T). On the 3 that burn ligands, the mean absolute error was 1.68 eV (2.7% of the mean size) in ωB97M-V, 1.68 (2.7%) in ωB97M(2) and 0.32 (2.1%) in CCSD(T) (on the 1 that gave a value). No scored case had Rh or Ir.", "enthalpy_at_25_°C_eV": {"CCSD(T)": -3.42, "ωB97M-V": -3.63, "ωB97M(2)": -2.99}}}, "doses": [{"dose": "MoCl5", "sum": "MoCl5(g) + Si* → MoCl3* + SiCl2(g)", "steps": [{"step": "MoCl5(g) → MoCl5*", "rev-vdW-DF2": [-3.91, 0.0, 3.7, 3.6, 3.6], "r²SCAN+rVV10": [-4.12, 0.0, 3.7, 3.6, 3.6], "optB88-vdW": [-3.77, 0.0, 3.7, 3.6, 3.6], "RPBE": [-1.95, 0.0, 3.7, 3.6, 3.6]}, {"step": "MoCl5* → MoCl4* + Cl*, with no saddle by assumption", "note": "Many starts of MoCl5* fell apart as they relaxed on the learned potential PET-MAD, so the simulation lets it split and rejoin with no saddle, beside any path that has one. DFT didn't test that.", "reaction_energy_eV": {"rev-vdW-DF2": -1.13, "r²SCAN+rVV10": -1.15, "optB88-vdW": -1.16, "RPBE": -1.17}}, {"step": "MoCl4* → MoCl3* + Cl*, with no saddle by assumption", "note": "Many starts of MoCl4* fell apart as they relaxed on the learned potential PET-MAD, so the simulation lets it split and rejoin with no saddle, beside any path that has one. DFT didn't test that.", "reaction_energy_eV": {"rev-vdW-DF2": -1.36, "r²SCAN+rVV10": -1.41, "optB88-vdW": -1.38, "RPBE": -1.33}}, {"step": "Cl* + Si* → SiCl*", "rev-vdW-DF2": [0.14, 1.08, 1.7, 3.7, 5.1], "r²SCAN+rVV10": [0.13, 1.22, 0.1, 2.4, 4.0], "optB88-vdW": [0.09, 1.03, 2.2, 4.1, 5.4], "RPBE": [-0.01, 0.91, 3.4, 5.1, 6.3], "bonds_at_the_saddle": "Si–Cl 2.17 Å", "log10_prefactor": 13.1}, {"step": "SiCl* + Cl* → SiCl2*", "rev-vdW-DF2": [0.33, 1.11, 1.0, 3.1, 4.5], "r²SCAN+rVV10": [0.36, 1.24, -0.3, 1.9, 3.6], "optB88-vdW": [0.3, 1.1, 1.1, 3.2, 4.6], "RPBE": [0.22, 1.1, 1.1, 3.1, 4.6], "bonds_at_the_saddle": "Si–Cl 3.04 Å", "log10_prefactor": 12.8}, {"step": "SiCl2* → SiCl2(g)", "rev-vdW-DF2": [2.56, 2.56, -9.5, -5.0, -1.8], "r²SCAN+rVV10": [2.89, 2.89, -12.9, -7.8, -4.2], "optB88-vdW": [2.55, 2.55, -9.4, -4.9, -1.7], "RPBE": [1.82, 1.82, -1.6, 1.6, 3.8], "log10_prefactor": 17.6}]}, {"dose": "Si2H6", "sum": "MoCl3* + 9/4 Si2H6(g) → MoSi2(s) + 3/2 SiCl2(g) + 27/4 H2(g) + Si*", "steps": [{"step": "MoCl3* → MoCl2* + Cl*", "rev-vdW-DF2": [-0.23, 0.62, 5.7, 6.8, 7.6], "r²SCAN+rVV10": [-0.28, 0.63, 5.5, 6.7, 7.5], "optB88-vdW": [-0.21, 0.65, 5.3, 6.5, 7.4], "RPBE": [-0.06, 0.66, 5.2, 6.4, 7.3], "bonds_at_the_saddle": "Mo–Cl 3.94 Å", "log10_prefactor": 12.3}, {"step": "Si2H6(g) → SiH3SiH2* + H*", "times": "9/4", "note": "No minimum was found for Si2H6*, whose pieces stand for it.", "rev-vdW-DF2": [-2.02, 0.0, 5.0, 5.0, 4.9], "r²SCAN+rVV10": [-2.23, 0.0, 5.0, 5.0, 4.9], "optB88-vdW": [-1.83, 0.0, 5.0, 5.0, 4.9], "RPBE": [-1.02, 0.0, 5.0, 5.0, 4.9]}, {"step": "MoCl2* → MoCl* + Cl*", "rev-vdW-DF2": [0.26, 1.24, 0.5, 2.8, 4.4], "r²SCAN+rVV10": [0.31, 1.38, -1.1, 1.5, 3.3], "optB88-vdW": [0.2, 1.19, 1.0, 3.2, 4.7], "RPBE": [-0.13, 0.89, 4.2, 5.9, 7.0], "bonds_at_the_saddle": "Mo–Cl 3.25 Å", "log10_prefactor": 13.7}, {"step": "SiH3SiH2* → SiH2* + SiH3*", "times": "9/4", "rev-vdW-DF2": [-0.72, 0.34, 9.3, 9.9, 10.3], "r²SCAN+rVV10": [-0.66, 0.38, 8.9, 9.5, 10.0], "optB88-vdW": [-0.79, 0.44, 8.2, 9.0, 9.5], "RPBE": [-0.7, 0.49, 7.6, 8.5, 9.1], "bonds_at_the_saddle": "Si–Si 3.86 Å", "log10_prefactor": 12.8}, {"step": "MoCl* → Mo* + Cl*", "rev-vdW-DF2": [0.59, 1.43, -3.2, -0.5, 1.4], "r²SCAN+rVV10": [0.63, 1.49, -3.7, -1.0, 1.0], "optB88-vdW": [0.61, 1.47, -3.5, -0.8, 1.1], "RPBE": [0.8, 1.59, -4.8, -1.8, 0.2], "bonds_at_the_saddle": "Mo–Cl 3.58 Å", "log10_prefactor": 12.1}, {"step": "SiH3* → SiH2* + H*", "times": "9/4", "rev-vdW-DF2": [0.0, 0.61, 6.9, 7.9, 8.7], "r²SCAN+rVV10": [0.0, 0.59, 7.1, 8.1, 8.8], "optB88-vdW": [0.0, 0.64, 6.5, 7.6, 8.4], "RPBE": [0.01, 0.56, 7.4, 8.3, 9.0], "bonds_at_the_saddle": "Si–H 1.83 Å", "log10_prefactor": 13.3}, {"step": "SiH2* → SiH* + H*", "times": "9/2", "rev-vdW-DF2": [-0.3, 0.32, 9.5, 10.0, 10.4], "r²SCAN+rVV10": [-0.38, 0.19, 10.9, 11.2, 11.4], "optB88-vdW": [-0.24, 0.39, 8.8, 9.4, 9.9], "RPBE": [-0.25, 0.24, 10.3, 10.7, 10.9], "bonds_at_the_saddle": "Si–H 1.88 Å", "log10_prefactor": 12.8}, {"step": "SiH* → Si* + H*", "times": "9/2", "rev-vdW-DF2": [0.0, 0.35, 9.8, 10.4, 10.8], "r²SCAN+rVV10": [0.0, 0.4, 9.2, 9.9, 10.4], "optB88-vdW": [0.08, 0.36, 9.7, 10.3, 10.7], "RPBE": [-0.04, 0.26, 10.7, 11.2, 11.5], "bonds_at_the_saddle": "Si–H 2.01 Å", "log10_prefactor": 13.5}, {"step": "Cl* + Si* → SiCl*", "times": "3/2", "values": "as above"}, {"step": "SiCl* + Cl* → SiCl2*", "times": "3/2", "values": "as above"}, {"step": "SiCl2* → SiCl2(g)", "times": "3/2", "values": "as above"}, {"step": "2 H* → H2*", "times": "27/4", "note": "Its top is the highest of several saddles.", "rev-vdW-DF2": [1.01, 1.18, 2.1, 4.3, 6.0], "r²SCAN+rVV10": [1.17, 1.29, 0.9, 3.4, 5.2], "optB88-vdW": [0.96, 1.14, 2.5, 4.7, 6.3], "RPBE": [0.86, 1.11, 2.8, 5.0, 6.5], "bonds_at_the_saddle": "H–H 0.76 Å", "log10_prefactor": 14.8}, {"step": "H2* → H2(g)", "times": "27/4", "rev-vdW-DF2": [0.06, 0.06, 11.4, 11.4, 11.3], "r²SCAN+rVV10": [0.05, 0.05, 11.5, 11.4, 11.4], "optB88-vdW": [0.07, 0.07, 11.3, 11.2, 11.2], "RPBE": [-0.01, 0.0, 12.2, 12.0, 11.8], "log10_prefactor": 11.9}, {"step": "Mo* → Mo(s)", "reaction_energy_eV": {"rev-vdW-DF2": -1.62, "r²SCAN+rVV10": -1.6, "optB88-vdW": -1.6, "RPBE": -1.41}}, {"step": "3 Mo(s) + Si* → Mo3Si(s)", "times": "1/3", "reaction_energy_eV": {"rev-vdW-DF2": -1.43, "r²SCAN+rVV10": -1.61, "optB88-vdW": -1.33, "RPBE": -1.43}}, {"step": "1/5 Mo3Si(s) + Si* → 3/5 MoSi2(s)", "times": "5/3", "reaction_energy_eV": {"rev-vdW-DF2": -0.79, "r²SCAN+rVV10": -0.86, "optB88-vdW": -0.73, "RPBE": -0.77}}]}]}, "competing_reactions": {"fastest_steps_of_each_reactant_and_ligand": {"MoCl5*": [{"step": "MoCl5* → MoCl4* + Cl*, with no saddle by assumption", "values": "as above"}, {"step": "MoCl5* → MoCl4* + Cl*", "rev-vdW-DF2": [-1.13, 0.13, 11.6, 11.8, 12.0], "r²SCAN+rVV10": [-1.15, 0.13, 11.5, 11.8, 12.0], "optB88-vdW": [-1.16, 0.12, 11.7, 12.0, 12.1], "RPBE": [-1.17, 0.08, 12.1, 12.2, 12.3], "bonds_at_the_saddle": "Mo–Cl 2.99 Å", "log10_prefactor": 13.0}, {"step": "MoCl5* + Si* → MoCl4* + SiCl*", "note": "In DFT further bonds parted beyond its top.", "rev-vdW-DF2": [-0.99, 1.08, 1.6, 3.6, 5.0], "r²SCAN+rVV10": [-1.02, 1.15, 0.7, 2.9, 4.4], "optB88-vdW": [-1.07, 1.05, 1.8, 3.8, 5.2], "RPBE": [-1.18, 1.04, 1.9, 3.9, 5.2], "bonds_at_the_saddle": "Mo–Cl 4.17 Å, Cl–Si 2.17 Å", "log10_prefactor": 13.0}, {"step": "MoCl5* → MoCl5(g)", "rev-vdW-DF2": [3.91, 3.91, -21.5, -14.5, -9.5], "r²SCAN+rVV10": [4.12, 4.12, -23.8, -16.3, -11.1], "optB88-vdW": [3.77, 3.77, -20.0, -13.2, -8.4], "RPBE": [1.95, 1.95, -0.6, 2.8, 5.2], "log10_prefactor": 19.9}]}, "the_precursor_alone": {"about": "One dose and purge of the precursor on the clean face at 400 °C, in rev-vdW-DF2's simulation.", "gases_given_off_less_taken_up_per_nm2": {"MoCl4(g)": 2600, "MoCl5(g)": -2600, "Cl2(g)": 1300, "SiCl4(g)": 5.6, "Cl(g)": 0.021}, "left_on_each_nm2": {"Cl*": 7.2}, "doubt": "For its gases to leave at 400 °C, the model's crowding has to weaken their binding: Cl2's by at least 2.6 eV. On a real face they may stay, or react in another way.", "one_of_its_routes": "MoCl5(g) → MoCl4(g) + 1/2 Cl2(g)", "steps": [{"step": "MoCl5(g) → MoCl5*", "values": "as above"}, {"step": "MoCl5* → MoCl4* + Cl*, with no saddle by assumption", "values": "as above"}, {"step": "MoCl4* → MoCl4(g)", "rev-vdW-DF2": [3.63, 3.63, -19.1, -12.5, -7.9], "r²SCAN+rVV10": [3.53, 3.53, -18.0, -11.6, -7.2], "optB88-vdW": [3.48, 3.48, -17.5, -11.2, -6.8], "RPBE": [1.77, 1.77, 0.8, 3.9, 6.0], "log10_prefactor": 19.4}, {"step": "2 Cl* → Cl2(g)", "times": "1/2", "note": "No minimum was found for Cl2*, whose pieces stand for it.", "rev-vdW-DF2": [4.95, 4.95, -36.1, -27.0, -20.7], "r²SCAN+rVV10": [5.28, 5.28, -39.6, -30.0, -23.2], "optB88-vdW": [5.01, 5.01, -36.7, -27.6, -21.2], "RPBE": [4.1, 4.1, -27.1, -19.6, -14.4], "log10_prefactor": 16.5}]}, "by_thermodynamics": {"about": "Each reactant's most favourable overall reaction by itself or with the film, whatever its rate, among the calculated solids and this network's gases, by rev-vdW-DF2's free energy at 300 °C.", "MoCl5": {"reaction": "19/16 Mo5Si3(s) + MoCl5(g) → 37/16 Mo3Si(s) + 5/4 SiCl4(g)", "electronic energy, and free energy at 200, 300 and 400 °C with each gas at 1 bar, in eV": {"rev-vdW-DF2": [-2.27, -2.26, -2.26, -2.26], "r²SCAN+rVV10": [-2.4, -2.4, -2.39, -2.39], "optB88-vdW": [-2.25, -2.24, -2.24, -2.23], "RPBE": [-2.17, -2.16, -2.16, -2.16]}, "agreement": "The functionals agree on the sign at 300 °C, where they differ by up to 0.23 eV, or 10% of its mean size."}, "Si2H6": {"reaction": "2/7 Mo5Si3(s) + Si2H6(g) → 10/7 MoSi2(s) + 3 H2(g)", "electronic energy, and free energy at 200, 300 and 400 °C with each gas at 1 bar, in eV": {"rev-vdW-DF2": [-1.66, -2.59, -2.76, -2.93], "r²SCAN+rVV10": [-1.66, -2.59, -2.76, -2.93], "optB88-vdW": [-1.24, -2.17, -2.34, -2.52], "RPBE": [-1.24, -2.17, -2.34, -2.51]}, "agreement": "The functionals agree on the sign at 300 °C, where they differ by up to 0.42 eV, or 16% of its mean size."}}, "decomposition_in_the_gas": {"method": "Single points in Gaussian bases in our DFT code, on PBE0-D3(BJ) structures, for the single steps that a search with the learned potential OrbMol-v2 found likeliest. Saddles have transition-state theory's rates, and bonds that break without one a ceiling, from rejoining at every collision. The rates are for 10 Pa of the vapour in 100 Pa of N2, and are forward ones alone, so less is lost where the products rejoin. Surfaces, chains and routes of several steps aren't counted, and can be far faster. Against 5 measured rates of silanes' and aluminium alkyls' eliminations at high pressure, the rates were off by a mean factor of 18.1 in ωB97M-V, 19.8 in PBE0-D3(BJ) and 86.0 in r²SCAN-D4. As free-energy barriers, in ωB97M-V, 8 differences between them of over 0.2 eV (0.68 on average) were 29% off, and 100% had the right sign. So ωB97M-V missed our pass mark (tenfold, with differences under 50% off and 85% right in sign). No transition metal's rate was checked, nor the slowing at low pressure. These rates aren't in the simulation.", "MoCl5": {"fastest_at_400_°C": "MoCl5 → MoCl4 + Cl", "log10 of a ceiling on the calculated channels' forward rate per second at 200, 300 and 400 °C": {"ωB97M-V": [-2.2, 0.4, 2.0], "PBE0-D3(BJ)": [-3.7, -0.8, 1.1], "r²SCAN-D4": [-5.9, -2.4, -0.1], "ωB97M(2)": [-4.0, -1.0, 0.9], "CCSD(T)": [-3.0, -0.3, 1.5]}}, "Si2H6": {"fastest_at_400_°C": "Si2H6 → SiH4 + SiH2", "doubts": ["Some of these results are doubtful; see the notes after them."], "log10 of the calculated channels' forward rate per second at 200, 300 and 400 °C": {"ωB97M-V": [-7.6, -3.8, -1.2], "PBE0-D3(BJ)": [-9.8, -5.4, -2.5], "r²SCAN-D4": [-9.9, -5.5, -2.6], "ωB97M(2)": [-8.0, -4.1, -1.5], "CCSD(T)": [-8.0, -4.1, -1.5]}, "notes_on_the_results": {"doubts": ["This molecule is one of the check's. At 327 °C and high pressure, ωB97M-V's rate for single molecules is 25 times too fast."]}}}}, "simulated_growth": {"about": "Simulated every 25 °C. Growth is the metal's atoms a nm² in the last cycle, and counts from 0.15. It's unlimited, as in chemical vapour deposition, if it's over 30 or if a dose of the precursor by itself still deposits over a quarter as much after 200 to 1,900 s of it, on the shared steps, which lack any traps or routes that this cycle's add. That deposit may then still be changing, by tenfold or more. What one reactant deposits otherwise is named at about that share, and etching is a net loss of the metal. Such rates assume an endless supply of gas. Self-limited growth needn't be saturated, since the cycle may clear the residues that stop a reactant by itself. A window is where growth is self-limited, the metal's share of the deposit is within 9 at.% of the film's, the precursor doesn't go on depositing with its residues, and no foreign solid is named. One is named only if it's favoured at the end of every dose (in unlimited growth, of the precursor's), among the elements and the incomplete set of compounds, nearly all binary, that were calculated. The face also has to hold over one atom a nm² of each of its foreign elements, even if only in whole ligands, so a solid may be favoured within a window too. Of several, the one that gains most for each of its atoms is named, though another may be more stable. Where the cycles swing, and no solid passes that test in all of them, one that passes it in over half of them is named. All four functionals put every checked deposition from a halide, a carbonyl or RuO4 too far uphill, by about half of its enthalpy's mean size, so a lack of growth, or etching, may be false even where they agree.", "doubt": "MoCl4 leaves as fast as its vapour pressure in the model allows at 50 to 75 °C in optB88-vdW. That rate is an upper bound, and the pressure can be several powers of ten off, so any etching, onset or end of growth there is unsure. In rev-vdW-DF2 at 200 to 400 °C a dose converts or removes nearly all of the main solid in the one layer within reach, so with a deeper reach it might go on.", "rev-vdW-DF2": {"outcomes": {"50 to 175 °C": "no growth of Mo5Si3", "200 to 500 °C": "no growth of Mo5Si3; a dose converts or removes nearly all of the main solid within reach, so the amounts may depend on that assumed depth", "525 °C": "etching; a dose converts or removes nearly all of the main solid within reach, so the amounts may depend on that assumed depth", "550 °C": "no growth of Mo5Si3; a dose converts or removes nearly all of the main solid within reach, so the amounts may depend on that assumed depth", "575 to 625 °C": "self-limited growth, off the film's composition; a dose converts or removes nearly all of the main solid within reach, so the amounts may depend on that assumed depth", "650 °C": "etching; a dose converts or removes nearly all of the main solid within reach, so the amounts may depend on that assumed depth"}, "°C": [100, 150, 200, 250, 300, 350, 400], "Mo in a cycle": [0, 0, 0, 0, 0, 0, 0], "Si in a cycle": [0, 0, 0, 0, 0, 0, 0], "Mo from the precursor alone": [0, 0, 0, 0, 0, 0, 0], "where_the_layer_swings_from_cycle_to_cycle_so_that_the_last_ones'_mean_is_given": "650 °C", "at_400_°C_where_the_cycles_give_no_growth": {"left_on_each_nm2": {"Si*": 18, "Cl*": 3.0}}}, "r²SCAN+rVV10": {"outcomes": {"50 to 200 °C": "no growth of Mo5Si3", "225 to 500 °C": "no growth of Mo5Si3; a dose converts or removes nearly all of the main solid within reach, so the amounts may depend on that assumed depth", "525 to 650 °C": "etching; a dose converts or removes nearly all of the main solid within reach, so the amounts may depend on that assumed depth"}, "°C": [100, 150, 200, 250, 300, 350, 400], "Mo in a cycle": [0, 0, 0, 0, 0, 0, 0], "Si in a cycle": [0, 0, 0, 0, 0, 0, 0], "Mo from the precursor alone": [0, 0, 0, 0, 0, 0, 0], "at_400_°C_where_the_cycles_give_no_growth": {"left_on_each_nm2": {"Si*": 16, "Cl*": 3.0}}}, "optB88-vdW": {"outcomes": {"50 to 175 °C": "no growth of Mo5Si3", "200 to 500 °C": "no growth of Mo5Si3; a dose converts or removes nearly all of the main solid within reach, so the amounts may depend on that assumed depth", "525 °C": "etching; a dose converts or removes nearly all of the main solid within reach, so the amounts may depend on that assumed depth", "550 to 575 °C": "no growth of Mo5Si3; a dose converts or removes nearly all of the main solid within reach, so the amounts may depend on that assumed depth", "600 °C": "self-limited growth, off the film's composition; a dose converts or removes nearly all of the main solid within reach, so the amounts may depend on that assumed depth", "625 °C": "no growth of Mo5Si3; a dose converts or removes nearly all of the main solid within reach, so the amounts may depend on that assumed depth", "650 °C": "etching; a dose converts or removes nearly all of the main solid within reach, so the amounts may depend on that assumed depth"}, "°C": [100, 150, 200, 250, 300, 350, 400], "Mo in a cycle": [0, 0, 0, 0, 0, 0, 0], "Si in a cycle": [0, 0, 0, 0, 0, 0, 0], "Mo from the precursor alone": [0, 0, 0, 0, 0, 0, 0], "still_changing_in_the_last_cycle": "625 °C", "where_the_layer_swings_from_cycle_to_cycle_so_that_the_last_ones'_mean_is_given": "75 °C", "at_400_°C_where_the_cycles_give_no_growth": {"left_on_each_nm2": {"Si*": 14, "Cl*": 2.9}}}, "RPBE": {"outcomes": {"50 to 175 °C": "no growth of Mo5Si3", "200 to 400 °C": "no growth of Mo5Si3; a dose converts or removes nearly all of the main solid within reach, so the amounts may depend on that assumed depth", "425 to 650 °C": "etching; a dose converts or removes nearly all of the main solid within reach, so the amounts may depend on that assumed depth"}, "°C": [100, 150, 200, 250, 300, 350, 400], "Mo in a cycle": [0, 0, 0, 0, 0, 0, -0.064], "Si in a cycle": [0, 0, 0, 0, 0, 0, -0.038], "Mo from the precursor alone": [0, 0, 0, 0, 0, 0, -0.065], "at_400_°C_where_the_cycles_give_no_growth": {"left_on_each_nm2": {"Si*": 12, "Cl*": 0.59}}}, "rev-vdW-DF2, if every adsorbate crowds every other": {"50 to 350 °C": "no growth of Mo5Si3, with solid MoCl2 favoured", "375 to 425 °C": "no growth of Mo5Si3", "450 to 525 °C": "no growth of Mo5Si3; a dose converts or removes nearly all of the main solid within reach, so the amounts may depend on that assumed depth", "550 to 650 °C": "etching; a dose converts or removes nearly all of the main solid within reach, so the amounts may depend on that assumed depth"}, "rev-vdW-DF2, if a metal atom can join or leave the film with one halogen, as at a kink": {"50 to 175 °C": "no growth of Mo5Si3", "200 to 225 °C": "no growth of Mo5Si3; a dose converts or removes nearly all of the main solid within reach, so the amounts may depend on that assumed depth", "250 to 650 °C": "etching; a dose converts or removes nearly all of the main solid within reach, so the amounts may depend on that assumed depth"}}, "one_simulated_cycle": {"about": "Cycle 4 of rev-vdW-DF2's simulation at 575 °C, on each nm². Only the largest amounts are given.", "doses": [{"dose": "MoCl5", "gases_given_off_less_taken_up": {"MoCl5(g)": -22000, "MoCl4(g)": 22000, "Cl2(g)": 11000, "SiCl2(g)": 22, "Cl(g)": 9.1, "SiCl4(g)": 5.6, "MoCl3(g)": 0.047}, "left_after_its_purge": {"Cl*": 3.4, "MoCl3*": 0.88}, "change_in_solids": {"MoSi2(s)": -5.0, "Mo(s)": 4.4}}, {"dose": "Si2H6", "gases_given_off_less_taken_up": {"H2(g)": 46, "Si2H6(g)": -16, "SiCl2(g)": 2.5, "HCl(g)": 0.054, "SiH4(g)": 0.026}, "left_after_its_purge": {"Si*": 18, "Cl*": 0.91}, "change_in_solids": {"MoSi2(s)": 5.3, "Mo(s)": -4.4}}]}, "simulated_window_up_to_400_°C": {"rev-vdW-DF2": "none", "r²SCAN+rVV10": "none", "optB88-vdW": "none", "RPBE": "none", "agreement": "No functional has one.", "rev-vdW-DF2, if every adsorbate crowds every other": "none", "rev-vdW-DF2, if a metal atom can join or leave the film with one halogen, as at a kink": "none"}}